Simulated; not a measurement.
{"series": "The ions of Mo(NtBu)Hₙ, in the gas", "what_changes": "the number of H ligands, n", "about": "These values are gathered from the members' own records, and the series may have further members that aren't given here. A pair of members is compared in the methods that have both. The methods disagree on it if two put it in opposite orders, each by more than any stated margin, and it's otherwise too close to tell if one is within that margin. Signs are counted likewise. A percentage is null where the mean size is within the margin. Agreement between methods doesn't show that they're right.", "quantities": [{"quantity": "the vertical ionisation energy, in eV", "methods_and_checks": ["Single points in PySCF, in a triple-zeta basis with diffuse functions (quadruple zeta for CCSD(T)), on ωB97X-D3(BJ) structures, with a shared spin–orbit shift and, unless the value is vertical, zero-point energy. A member may never have been made. The check that follows covers only the members that are marked as within it. On 24 measured vertical ionisation energies of transition metals' compounds (d⁰ and d¹⁰ halides and oxides, metallocenes and two carbonyls), ωB97M-V is off by a mean of 0.22 eV (2.3%), which passes the limit of 5% that was set beforehand, as do its trends."], "members": [{"member": "Mo(NtBu)", "note": "The methods disagree on the spin of Mo(NtBu): the quintet is lower in PBE0-D3(BJ) and r²SCAN-D4, by up to 0.35 eV. The relaxed Mo(NtBu) is taken as the triplet in every method. In the reference determinant of B2GP-PLYP-D3(BJ), Mo(NtBu)⁺ at the neutral's structure is a mixture of spins (⟨S²⟩ is 4.17, against 3.75 for a pure quartet), which makes B2GP-PLYP-D3(BJ) less sure. Its own record has more doubts.", "ωB97M-V": 6.01, "PBE0-D3(BJ)": 5.67, "r²SCAN-D4": 5.54, "B2GP-PLYP-D3(BJ)": 6.03, "CCSD(T)": 6.06}, {"member": "Mo(NtBu)H", "note": "In the reference determinant of CCSD(T), Mo(NtBu)H⁺ at the neutral's structure is a mixture of spins (⟨S²⟩ is 2.19, against 2.00 for a pure triplet), which makes CCSD(T) and B2GP-PLYP-D3(BJ) less sure.", "ωB97M-V": 7.42, "PBE0-D3(BJ)": 7.47, "r²SCAN-D4": 7.52, "B2GP-PLYP-D3(BJ)": 7.56, "CCSD(T)": 7.49}, {"member": "Mo(NtBu)H2", "note": "In the reference determinant of B2GP-PLYP-D3(BJ), Mo(NtBu)H2⁺ at the neutral's structure is a mixture of spins (⟨S²⟩ is 0.99, against 0.75 for a pure doublet), which makes B2GP-PLYP-D3(BJ) less sure.", "ωB97M-V": 8.22, "PBE0-D3(BJ)": 8.21, "r²SCAN-D4": 8.15, "B2GP-PLYP-D3(BJ)": 8.34, "CCSD(T)": 8.29}], "agreement": {"margin": 0.05, "all methods": {"on_each_member's_sign": {"agree": 3, "disagree": 0}, "on_each_pair's_order": {"agree": 3, "disagree": 0}}, "PBE0-D3(BJ) against ωB97M-V": {"on_each_member's_sign": {"agree": 3, "disagree": 0}, "on_each_pair's_order": {"agree": 3, "disagree": 0}, "mean_difference": -0.1, "mean_absolute_difference_as_percent_of_the_mean_size": 1.8, "mean_absolute_difference_in_changes_between_members_as_percent_of_their_mean_size": 17.6}, "r²SCAN-D4 against ωB97M-V": {"on_each_member's_sign": {"agree": 3, "disagree": 0}, "on_each_pair's_order": {"agree": 3, "disagree": 0}, "mean_difference": -0.147, "mean_absolute_difference_as_percent_of_the_mean_size": 3.0, "mean_absolute_difference_in_changes_between_members_as_percent_of_their_mean_size": 25.8}, "B2GP-PLYP-D3(BJ) against ωB97M-V": {"on_each_member's_sign": {"agree": 3, "disagree": 0}, "on_each_pair's_order": {"agree": 3, "disagree": 0}, "mean_difference": 0.0933, "mean_absolute_difference_as_percent_of_the_mean_size": 1.3, "mean_absolute_difference_in_changes_between_members_as_percent_of_their_mean_size": 5.4}, "CCSD(T) against ωB97M-V": {"on_each_member's_sign": {"agree": 3, "disagree": 0}, "on_each_pair's_order": {"agree": 3, "disagree": 0}, "mean_difference": 0.0633, "mean_absolute_difference_as_percent_of_the_mean_size": 0.9, "mean_absolute_difference_in_changes_between_members_as_percent_of_their_mean_size": 0.9}}}, {"quantity": "the adiabatic ionisation energy, in eV", "methods_and_checks": ["Single points in PySCF, in a triple-zeta basis with diffuse functions (quadruple zeta for CCSD(T)), on ωB97X-D3(BJ) structures, with a shared spin–orbit shift and, unless the value is vertical, zero-point energy. A member may never have been made. Each ion has the lowest form that any start reached. Other isomers weren't searched for, and may lie lower. The check that follows covers only the members that are marked as within it. On 23 measured adiabatic ionisation energies of transition metals' compounds (small oxides, carbonyls, Cp compounds and three monofluorides), ωB97M-V is off by a mean of 0.22 eV (2.9%), which passes the limit of 5% that was set beforehand, as do its trends."], "members": [{"member": "Mo(NtBu)", "note": "The methods disagree on the spin of Mo(NtBu): the quintet is lower in PBE0-D3(BJ) and r²SCAN-D4, by up to 0.35 eV. The relaxed Mo(NtBu) is taken as the triplet in every method. In the reference determinant of CCSD(T), Mo(NtBu) is a mixture of spins (⟨S²⟩ is 2.23, against 2.00 for a pure triplet), which makes CCSD(T) and B2GP-PLYP-D3(BJ) less sure. Its own record has more doubts.", "ωB97M-V": 5.99, "PBE0-D3(BJ)": 5.66, "r²SCAN-D4": 5.52, "B2GP-PLYP-D3(BJ)": 6.0, "CCSD(T)": 6.04}, {"member": "Mo(NtBu)H", "note": "In the reference determinant of B2GP-PLYP-D3(BJ), Mo(NtBu)H⁺ is a mixture of spins (⟨S²⟩ is 2.32, against 2.00 for a pure triplet), which makes B2GP-PLYP-D3(BJ) less sure.", "ωB97M-V": 6.51, "PBE0-D3(BJ)": 6.47, "r²SCAN-D4": 6.46, "B2GP-PLYP-D3(BJ)": 6.44, "CCSD(T)": 6.46}, {"member": "Mo(NtBu)H2", "note": "In the reference determinant of B2GP-PLYP-D3(BJ), Mo(NtBu)H2⁺ is a mixture of spins (⟨S²⟩ is 0.94, against 0.75 for a pure doublet), which makes B2GP-PLYP-D3(BJ) less sure.", "ωB97M-V": 6.84, "PBE0-D3(BJ)": 6.73, "r²SCAN-D4": 6.66, "B2GP-PLYP-D3(BJ)": 6.64, "CCSD(T)": 6.71}], "agreement": {"margin": 0.05, "all methods": {"on_each_member's_sign": {"agree": 3, "disagree": 0}, "on_each_pair's_order": {"agree": 3, "disagree": 0}}, "PBE0-D3(BJ) against ωB97M-V": {"on_each_member's_sign": {"agree": 3, "disagree": 0}, "on_each_pair's_order": {"agree": 3, "disagree": 0}, "mean_difference": -0.16, "mean_absolute_difference_as_percent_of_the_mean_size": 2.5, "mean_absolute_difference_in_changes_between_members_as_percent_of_their_mean_size": 34.1}, "r²SCAN-D4 against ωB97M-V": {"on_each_member's_sign": {"agree": 3, "disagree": 0}, "on_each_pair's_order": {"agree": 3, "disagree": 0}, "mean_difference": -0.233, "mean_absolute_difference_as_percent_of_the_mean_size": 3.6, "mean_absolute_difference_in_changes_between_members_as_percent_of_their_mean_size": 49.4}, "B2GP-PLYP-D3(BJ) against ωB97M-V": {"on_each_member's_sign": {"agree": 3, "disagree": 0}, "on_each_pair's_order": {"agree": 3, "disagree": 0}, "mean_difference": -0.0867, "mean_absolute_difference_as_percent_of_the_mean_size": 1.4, "mean_absolute_difference_in_changes_between_members_as_percent_of_their_mean_size": 24.7}, "CCSD(T) against ωB97M-V": {"on_each_member's_sign": {"agree": 3, "disagree": 0}, "on_each_pair's_order": {"agree": 3, "disagree": 0}, "mean_difference": -0.0433, "mean_absolute_difference_as_percent_of_the_mean_size": 1.2, "mean_absolute_difference_in_changes_between_members_as_percent_of_their_mean_size": 21.2}}}, {"quantity": "the adiabatic electron affinity, in eV", "methods_and_checks": ["Single points in PySCF, in a triple-zeta basis with diffuse functions (quadruple zeta for CCSD(T)), on ωB97X-D3(BJ) structures, with a shared spin–orbit shift and, unless the value is vertical, zero-point energy. A member may never have been made. Each ion has the lowest form that any start reached. Other isomers weren't searched for, and may lie lower. The check that follows covers only the members that are marked as within it. On 36 measured adiabatic electron affinities of transition metals' compounds (mostly oxides and carbonyls, with only two halides), ωB97M-V is off by a mean of 0.20 eV (9.8%), which passes the limit of 12% that was set beforehand, as do its trends."], "members": [{"member": "Mo(NtBu)", "note": "The methods disagree on the spin of Mo(NtBu): the quintet is lower in PBE0-D3(BJ) and r²SCAN-D4, by up to 0.35 eV. The relaxed Mo(NtBu) is taken as the triplet in every method. In PBE0-D3(BJ) and r²SCAN-D4 the adiabatic affinity is above the vertical detachment energy, by up to 0.34 eV in electronic energy, which a method's own lowest structures and states couldn't give. These are single points on ωB97X-D3(BJ)'s, so at least one of the two values is poor there. Its own record has more doubts.", "ωB97M-V": 0.8, "PBE0-D3(BJ)": 0.86, "r²SCAN-D4": 1.02, "B2GP-PLYP-D3(BJ)": 0.62, "CCSD(T)": 0.77}, {"member": "Mo(NtBu)H", "note": "The methods disagree on the spin of Mo(NtBu)H⁻: the quintet is lower in PBE0-D3(BJ) and r²SCAN-D4, by up to 0.15 eV. The relaxed Mo(NtBu)H⁻ is taken as the triplet in every method. In the reference determinant of B2GP-PLYP-D3(BJ), Mo(NtBu)H⁻ is a mixture of spins (⟨S²⟩ is 2.41, against 2.00 for a pure triplet), which makes B2GP-PLYP-D3(BJ) less sure.", "ωB97M-V": 0.91, "PBE0-D3(BJ)": 0.64, "r²SCAN-D4": 0.6, "B2GP-PLYP-D3(BJ)": 0.81, "CCSD(T)": 0.93}, {"member": "Mo(NtBu)H2", "ωB97M-V": 1.08, "PBE0-D3(BJ)": 1.04, "r²SCAN-D4": 1.1, "B2GP-PLYP-D3(BJ)": 0.94, "CCSD(T)": 1.03}], "agreement": {"margin": 0.05, "all methods": {"on_each_member's_sign": {"agree": 3, "disagree": 0}, "on_each_pair's_order": {"agree": 2, "disagree": 1}}, "PBE0-D3(BJ) against ωB97M-V": {"on_each_member's_sign": {"agree": 3, "disagree": 0}, "on_each_pair's_order": {"agree": 2, "disagree": 1}, "mean_difference": -0.0833, "mean_absolute_difference_as_percent_of_the_mean_size": 13.3, "mean_absolute_difference_in_changes_between_members_as_percent_of_their_mean_size": 117.9}, "r²SCAN-D4 against ωB97M-V": {"on_each_member's_sign": {"agree": 3, "disagree": 0}, "on_each_pair's_order": {"agree": 2, "disagree": 1}, "mean_difference": -0.0233, "mean_absolute_difference_as_percent_of_the_mean_size": 19.7, "mean_absolute_difference_in_changes_between_members_as_percent_of_their_mean_size": 189.3}, "B2GP-PLYP-D3(BJ) against ωB97M-V": {"on_each_member's_sign": {"agree": 3, "disagree": 0}, "on_each_pair's_order": {"agree": 3, "disagree": 0}, "mean_difference": -0.14, "mean_absolute_difference_as_percent_of_the_mean_size": 15.1, "mean_absolute_difference_in_changes_between_members_as_percent_of_their_mean_size": 28.6}, "CCSD(T) against ωB97M-V": {"on_each_member's_sign": {"agree": 3, "disagree": 0}, "on_each_pair's_order": {"agree": 3, "disagree": 0}, "mean_difference": -0.02, "mean_absolute_difference_as_percent_of_the_mean_size": 3.6, "mean_absolute_difference_in_changes_between_members_as_percent_of_their_mean_size": 25.0}}}, {"quantity": "the peak of the total cross section for ionisation by electrons, in Å²", "methods_and_checks": ["The binary-encounter-Bethe (BEB) model, on PySCF's Hartree–Fock orbitals with its threshold moved to DFT's ionisation energy, or on G₀W₀'s levels from ωB97X-D3(BJ). Both have core potentials beyond Ne. On 1 measured peak cross section of a transition metal's compound, BEB on Hartree–Fock's levels is off by 0.30 Å² (2.0%), but that is too few to judge."], "members": [{"member": "Mo(NtBu)", "note": "The methods disagree on the spin of Mo(NtBu): the quintet is lower in PBE0-D3(BJ) and r²SCAN-D4, by up to 0.35 eV. The relaxed Mo(NtBu) is taken as the triplet in every method. In the reference determinant of CCSD(T), Mo(NtBu) is a mixture of spins (⟨S²⟩ is 2.23, against 2.00 for a pure triplet), which makes CCSD(T) and B2GP-PLYP-D3(BJ) less sure.", "BEB on Hartree–Fock's levels": 17.2, "BEB on G₀W₀'s levels": 21.1}, {"member": "Mo(NtBu)H", "BEB on Hartree–Fock's levels": 17.8, "BEB on G₀W₀'s levels": 20.6}, {"member": "Mo(NtBu)H2", "BEB on Hartree–Fock's levels": 17.6, "BEB on G₀W₀'s levels": 20.3}], "agreement": {"BEB on G₀W₀'s levels against BEB on Hartree–Fock's levels": {"on_each_member's_sign": {"agree": 3, "disagree": 0}, "on_each_pair's_order": {"agree": 1, "disagree": 2}, "mean_difference": 3.13, "mean_absolute_difference_as_percent_of_the_mean_size": 17.9, "mean_absolute_difference_in_changes_between_members_as_percent_of_their_mean_size": 200.0}}}, {"quantity": "the mean static electronic polarisability, in Å³", "methods_and_checks": ["ωB97M-V without its VV10 term, in PySCF, with all electrons in x2c-TZVPPall and diffuse functions. The polarisability is the electronic part alone, from the dipole in small static fields. The check that follows covers only the members that are marked as within it. On 16 measured polarisabilities (of hydrides, halides, three metallocenes and OsO4), ωB97M-V is off by a mean of 0.31 Å³ (3.6%), which passes the limit of 6% that was set beforehand, as do its trends."], "members": [{"member": "Mo(NtBu)", "note": "The methods disagree on the spin of Mo(NtBu): the quintet is lower in PBE0-D3(BJ) and r²SCAN-D4, by up to 0.35 eV. The relaxed Mo(NtBu) is taken as the triplet in every method. In the reference determinant of CCSD(T), Mo(NtBu) is a mixture of spins (⟨S²⟩ is 2.23, against 2.00 for a pure triplet), which makes CCSD(T) and B2GP-PLYP-D3(BJ) less sure.", "ωB97M-V": 24.5}, {"member": "Mo(NtBu)H", "ωB97M-V": 17.2}, {"member": "Mo(NtBu)H2", "ωB97M-V": 16.4}]}]}